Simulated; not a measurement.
{"formula": "C4H6MnO6", "space_group": "P2_12_12_1", "property": "band gap and magnetic moments under pressure", "method": {"name": "r²SCAN+U+rVV10 (U = 1.7 eV on Mn), from cells of slightly less and more volume with the shape and atoms relaxed, at 0 K", "program": "dft", "known_error": "In our tests of r²SCAN on nine mostly stiff crystals without moments, the gap's dE/d ln V was on average 1.0 eV from the measured one and its dE/dP 7 meV per GPa, though a soft crystal's error per GPa can be many times that, and those tests say nothing of a magnet's slopes."}, "notes": ["The remaining notes are on the crystal's structure and ground state.", "In our tests on oxides of divalent Mn or Ni, the gap in r²SCAN with a U was mostly too narrow, by up to 1.8 eV.", "r²SCAN+U+rVV10 can choose the wrong magnetic order, or give one to a crystal that really has none."], "structure": {"cell": {"a": 7.971, "b": 9.051, "c": 8.785}, "sites": [["Mn", "4a", 0.1054, 0.0696, 0.3877], ["H", "4a", 0.0024, 0.3381, 0.5318], ["H", "4a", 0.0352, 0.3567, 0.3566], ["H", "4a", 0.1039, 0.2144, 0.7698], ["H", "4a", 0.1357, 0.2475, 0.9652], ["H", "4a", 0.1527, 0.4965, 0.7323], ["H", "4a", 0.23, 0.5847, 0.9561], ["C", "4a", 0.0931, 0.4451, 0.8316], ["C", "4a", 0.0944, 0.9406, 0.6998], ["C", "4a", 0.1497, 0.7187, 0.3206], ["C", "4a", 0.1635, 0.2894, 0.851], ["O", "4a", 0.0829, 0.3135, 0.4498], ["O", "4a", 0.0776, 0.8427, 0.3258], ["O", "4a", 0.075, 0.6013, 0.2853], ["O", "4a", 0.1214, 0.5333, 0.9625], ["O", "4a", 0.1393, 0.8811, 0.8244], ["O", "4a", 0.1951, 0.9963, 0.6071]], "relaxed_in": "r²SCAN+U+rVV10 (U = 1.7 eV on Mn)", "starting_structure": "a measured one from the Crystallography Open Database"}, "values": {"gap_slope_with_pressure_meV_per_GPa": -95.0, "gap_slope_with_log_volume_eV": 2.93, "least_direct_gap_slope_with_log_volume_eV": 3.02, "log_moment_slope_with_log_volume": 0.02, "hydrostatic_bulk_modulus_GPa": 30.8}, "ground_state": {"method": "r²SCAN+U+rVV10", "program": "dft", "energy_above_hull_meV_per_atom": 117, "band_gap_eV": 4.12, "magnetic_order": "antiferromagnetic"}, "notes_on_the_results": {"notes": ["With 2% less and more volume (steps of 0.02 in ln V), and the shape and atoms relaxed, in the same magnetic order, the pressure changes by +0.63 and −0.60 GPa, which is a bulk modulus of 30.8 GPa. Each 1% of volume changes a by 0.15%, b by 0.16% and c by 0.70%.", "The r²SCAN+U+rVV10 gap changes by −60 meV when squeezed and by +57 meV when stretched, so dE/d ln V is 2.93 eV and dE/dP is −95.0 meV per GPa.", "The least direct gap changes by −60 meV when squeezed and by +61 meV when stretched, so its dE/d ln V is 3.02 eV and its dE/dP is −98.0 meV per GPa.", "The integral of the spin density's size, which is 0.29 μB per atom, changes by −0.04% when squeezed and by +0.04% when stretched, so d ln m/d ln V is 0.02."]}, "run_times": {"this_property": ["r²SCAN+U+rVV10 relaxation in a fixed cell, 8 runs (68 atoms, 72 k-points, spin-polarised): from 2.2 min (5 steps) to 13 min (9 steps) on 16 vCPUs, summing to 43 min.", "r²SCAN+U+rVV10 single point with band energies, 3 runs (68 atoms, 72 k-points, spin-polarised): from 2.0 min to 3.3 min (both of those: bands at 46 k-points) on 16 vCPUs, summing to 8.5 min.", "Together these used 14 vCPU-hours."]}}